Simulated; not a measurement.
{"formula": "ScZr2Sn", "space_group": "Cmcm", "property": "optical response and colour of a metal", "method": {"name": "r²SCAN", "program": "dft", "known_error": "In our tests on 21 metals, its reflectance near 633 nm missed the measured one by 4 percentage points in the median, but by 19 to 28 in copper, TiN and AuAl₂, and in an earlier test by 38 in VN."}, "notes": ["The spectrum is that of independent particles, without local fields or spin–orbit coupling. The free electrons' damping isn't calculated, but taken as 0.1 eV. The transitions between bands are smeared by 0.1 eV, and their lifetimes, which would smooth peaks and dips, are left out.", "A reflectance is a flat surface's at normal incidence, and the colour is that of its mirror reflection in daylight. They and ε are means over polarisations. The film is free-standing and has that mean ε, and the sunlight is AM1.5G. The sphere is far smaller than the wavelength, and a value for a range is a mean over photon energy.", "The lowest plasmon is taken as the first energy at which ε₁ rises through zero with an ε₂ under 2, or under 5 if that zero is sharp. The strongest peak of energy loss can lie far higher. Over 8 eV ε₁ often grazes zero, so the plasmon can be many eV wide, and another zero could have counted. Its energy hasn't been tested against measurement."], "values": {"unscreened_plasma_energy_of_free_electrons_eV": 2.09, "least_unscreened_plasma_energy_over_polarisations_eV": 1.05, "polarisation_of_plasmon_and_onset": "along c", "lowest_plasmon_eV": 15.43, "interband_onset_eV": null, "reflectance_percent": {"450 nm": 49, "550 nm": 51, "633 nm": 56, "650 nm": 55}, "permittivity_at_633_nm": {"ε1": -0.33, "ε2": 23}, "interband_ε2": {"0.5 eV": 53, "0.75 eV": 53, "1 eV": 35, "1.25 eV": 35, "1.5 eV": 27, "2 eV": 22, "3 eV": 12, "5 eV": 8.7}, "plasmonic_quality_−ε1/ε2_at_633_nm": 0.01, "colour_CIELAB": {"L*": 78, "a*": 2, "b*": 3, "C*": 4}, "sunlight_absorbed_by_an_opaque_piece_percent": 44, "daylight_through_a_10_nm_film_percent": 25, "width_of_hyperbolic_range_eV": 0.0, "absorption_of_a_small_sphere_in_water_um2_per_um3": {"400 to 700 nm": 16, "700 to 1350 nm": 5.0}, "mean_interband_ε2_from_800_to_2500_nm": 40}, "structure": {"cell": {"a": 4.286, "b": 20.721, "c": 4.294}, "sites": [["Sc", "4c", 0, 0.1896, 0.25], ["Zr", "4c", 0, 0.5556, 0.25], ["Zr", "4c", 0, 0.9421, 0.25], ["Sn", "4c", 0, 0.3331, 0.25]], "relaxed_in": "r²SCAN", "starting_structure": "a calculated one from the Alexandria database"}, "ground_state": {"method": "r²SCAN", "program": "dft", "energy_above_hull_meV_per_atom": 10, "magnetic_order": "none"}, "notes_on_the_results": {"notes": ["The free electrons' plasma energy is 2.09 eV (2.2 along a, 1.1 along b and 2.7 along c). The plasmon is given for light polarised along c, where the crystal conducts best. That polarisation's ε₁ first rises through zero at 0.42 eV, but with an ε₂ of 57 that is too damped to count as a plasmon. The lowest zero that is sharp, or has little loss, is the plasmon at 15.43 eV.", "For light polarised along c, the ε₂ of the transitions between bands is already over 1 at 0.3 eV, the lowest energy that is looked at, so no onset is given. A clear window, in which it stays under 1 just above the plasmon, is looked for only where the plasmon lies under 5 eV.", "At 633 nm, by axis, ε is −0.41 + 19i along a, −4.9 + 28i along b and 4.3 + 21i along c. Depending on the polarisation, it reflects 53% along a, 62% along b and 51% along c, a contrast of 11 points.", "The absorption of a small sphere of it in water has no strong, clear peak between 0.5 and 5 eV, but rises to 54 μm² per μm³ by 5 eV. The sphere's plasmon needs ε₁ near −3.5 and a small ε₂.", "From 3.74 eV to 6.05 eV, ε₁ is negative for one polarisation and positive for another, and that is the widest of several such stretches. But to count as hyperbolic it has to be larger in size than ε₂ in both, and no such range is 0.05 eV wide. Within that stretch it comes nearest at 4.88 eV, where ε is −3.3 + 9.7i along a, 2.1 + 7.3i along b and −3.4 + 10i along c."]}, "run_times": {"this_property": ["r²SCAN single point with independent-particle optics (8 atoms, 360 k-points, 84 empty bands, k·p interpolation between the k-points): 22 min on 4 vCPUs (AMD EPYC)."]}}